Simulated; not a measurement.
{"series": "Responses to fields and strains: Fluorite oxides with 2 Y on cation sites, 1 Ce on cation sites and 1 anion vacancy, in a cell of 32 formula units, stress-free", "what_changes": "the host", "about": "These values are gathered from the members' own records, and the series may have further members that aren't given here. A pair of members is compared in the methods that have both. The methods disagree on it if two put it in opposite orders, each by more than any stated margin, and it's otherwise too close to tell if one is within that margin. Signs are counted likewise. A percentage is null where the mean size is within the margin. Agreement between methods doesn't show that they're right.", "quantities": [{"quantity": "the polar phase's mean static permittivity", "methods_and_checks": ["DFT, for one domain at 0 K, from structures that the learned potential PET-MAD proposed. Each functional has its own relaxations. Against measurements, the static permittivity of stress-free cells in r²SCAN+rVV10 had errors of −31 to +145% (8 values) in HfO2 and its alloys and −11 to +27% (6 values) in ZrO2 and its alloys."], "members": [{"member": "Hf0.5Zr0.5O2", "r²SCAN+rVV10": 23.6, "r²SCAN": 24.4, "PBEsol": 25.1, "LDA": 23.8, "HSE06": 23.5}, {"member": "HfO2", "r²SCAN+rVV10": 21.7, "r²SCAN": 22.4, "PBEsol": 23.1, "LDA": 21.9, "HSE06": 21.6}, {"member": "ZrO2", "r²SCAN+rVV10": 26.0, "r²SCAN": 26.8, "PBEsol": 27.5, "LDA": 26.1, "HSE06": 25.8}], "agreement": {"margin": 0.3, "all methods": {"on_each_member's_sign": {"agree": 3, "disagree": 0}, "on_each_pair's_order": {"agree": 3, "disagree": 0}}, "r²SCAN against r²SCAN+rVV10": {"on_each_member's_sign": {"agree": 3, "disagree": 0}, "on_each_pair's_order": {"agree": 3, "disagree": 0}, "mean_difference": 0.767, "mean_absolute_difference_as_percent_of_the_mean_size": 3.2, "mean_absolute_difference_in_changes_between_members_as_percent_of_their_mean_size": 2.3}, "PBEsol against r²SCAN+rVV10": {"on_each_member's_sign": {"agree": 3, "disagree": 0}, "on_each_pair's_order": {"agree": 3, "disagree": 0}, "mean_difference": 1.47, "mean_absolute_difference_as_percent_of_the_mean_size": 6.2, "mean_absolute_difference_in_changes_between_members_as_percent_of_their_mean_size": 2.3}, "LDA against r²SCAN+rVV10": {"on_each_member's_sign": {"agree": 3, "disagree": 0}, "on_each_pair's_order": {"agree": 3, "disagree": 0}, "mean_difference": 0.167, "mean_absolute_difference_as_percent_of_the_mean_size": 0.7, "mean_absolute_difference_in_changes_between_members_as_percent_of_their_mean_size": 2.3}, "HSE06 against r²SCAN+rVV10": {"on_each_member's_sign": {"agree": 3, "disagree": 0}, "on_each_pair's_order": {"agree": 3, "disagree": 0}, "mean_difference": -0.133, "mean_absolute_difference_as_percent_of_the_mean_size": 0.6, "mean_absolute_difference_in_changes_between_members_as_percent_of_their_mean_size": 2.3}}}, {"quantity": "the polar phase's e33, in C/m²", "methods_and_checks": ["DFT, for one domain at 0 K, from structures that the learned potential PET-MAD proposed. Each functional has its own relaxations. Signs are for an axis along the polarisation, as counted from the fluorite structure. This quantity wasn't checked against measurements in HfO2 or ZrO2."], "members": [{"member": "Hf0.5Zr0.5O2", "r²SCAN+rVV10": -1.39, "r²SCAN": -1.23, "PBEsol": -1.29, "LDA": -1.47, "HSE06": -1.15}, {"member": "HfO2", "r²SCAN+rVV10": -1.33, "r²SCAN": -1.21, "PBEsol": -1.25, "LDA": -1.38, "HSE06": -1.18}, {"member": "ZrO2", "r²SCAN+rVV10": -1.47, "r²SCAN": -1.28, "PBEsol": -1.34, "LDA": -1.54, "HSE06": -1.16}], "agreement": {"margin": 0.015, "all methods": {"on_each_member's_sign": {"agree": 3, "disagree": 0}, "on_each_pair's_order": {"agree": 0, "disagree": 2, "too_close_to_tell": 1}}, "r²SCAN against r²SCAN+rVV10": {"on_each_member's_sign": {"agree": 3, "disagree": 0}, "on_each_pair's_order": {"agree": 3, "disagree": 0}, "mean_difference": 0.157, "mean_absolute_difference_as_percent_of_the_mean_size": 11.2, "mean_absolute_difference_in_changes_between_members_as_percent_of_their_mean_size": 50.0}, "PBEsol against r²SCAN+rVV10": {"on_each_member's_sign": {"agree": 3, "disagree": 0}, "on_each_pair's_order": {"agree": 3, "disagree": 0}, "mean_difference": 0.103, "mean_absolute_difference_as_percent_of_the_mean_size": 7.4, "mean_absolute_difference_in_changes_between_members_as_percent_of_their_mean_size": 35.7}, "LDA against r²SCAN+rVV10": {"on_each_member's_sign": {"agree": 3, "disagree": 0}, "on_each_pair's_order": {"agree": 3, "disagree": 0}, "mean_difference": -0.0667, "mean_absolute_difference_as_percent_of_the_mean_size": 4.8, "mean_absolute_difference_in_changes_between_members_as_percent_of_their_mean_size": 21.4}, "HSE06 against r²SCAN+rVV10": {"on_each_member's_sign": {"agree": 3, "disagree": 0}, "on_each_pair's_order": {"agree": 0, "disagree": 2, "too_close_to_tell": 1}, "mean_difference": 0.233, "mean_absolute_difference_as_percent_of_the_mean_size": 16.7, "mean_absolute_difference_in_changes_between_members_as_percent_of_their_mean_size": 114.3}}}, {"quantity": "the polar phase's d33 with its plane clamped, in pm/V", "methods_and_checks": ["DFT, for one domain at 0 K, from structures that the learned potential PET-MAD proposed. Each functional has its own relaxations. Signs are for an axis along the polarisation, as counted from the fluorite structure. This quantity wasn't checked against measurements in HfO2 or ZrO2."], "members": [{"member": "Hf0.5Zr0.5O2", "r²SCAN+rVV10": -3.76, "r²SCAN": -3.29, "PBEsol": -3.57, "LDA": -3.93, "HSE06": -2.98}, {"member": "HfO2", "r²SCAN+rVV10": -3.45, "r²SCAN": -3.13, "PBEsol": -3.36, "LDA": -3.57, "HSE06": -3.0}, {"member": "ZrO2", "r²SCAN+rVV10": -4.03, "r²SCAN": -3.48, "PBEsol": -3.77, "LDA": -4.15, "HSE06": -3.02}], "agreement": {"margin": 0.05, "all methods": {"on_each_member's_sign": {"agree": 3, "disagree": 0}, "on_each_pair's_order": {"agree": 0, "disagree": 0, "too_close_to_tell": 3}}, "r²SCAN against r²SCAN+rVV10": {"on_each_member's_sign": {"agree": 3, "disagree": 0}, "on_each_pair's_order": {"agree": 3, "disagree": 0}, "mean_difference": 0.447, "mean_absolute_difference_as_percent_of_the_mean_size": 11.9, "mean_absolute_difference_in_changes_between_members_as_percent_of_their_mean_size": 39.7}, "PBEsol against r²SCAN+rVV10": {"on_each_member's_sign": {"agree": 3, "disagree": 0}, "on_each_pair's_order": {"agree": 3, "disagree": 0}, "mean_difference": 0.18, "mean_absolute_difference_as_percent_of_the_mean_size": 4.8, "mean_absolute_difference_in_changes_between_members_as_percent_of_their_mean_size": 29.3}, "LDA against r²SCAN+rVV10": {"on_each_member's_sign": {"agree": 3, "disagree": 0}, "on_each_pair's_order": {"agree": 3, "disagree": 0}, "mean_difference": -0.137, "mean_absolute_difference_as_percent_of_the_mean_size": 3.6, "mean_absolute_difference_in_changes_between_members_as_percent_of_their_mean_size": 8.6}, "HSE06 against r²SCAN+rVV10": {"on_each_member's_sign": {"agree": 3, "disagree": 0}, "on_each_pair's_order": {"agree": 0, "disagree": 0, "too_close_to_tell": 3}, "mean_difference": 0.747, "mean_absolute_difference_as_percent_of_the_mean_size": 19.9, "mean_absolute_difference_in_changes_between_members_as_percent_of_their_mean_size": 96.6}}}, {"quantity": "the tetragonal phase's mean static permittivity", "methods_and_checks": ["DFT, for one domain at 0 K, from structures that the learned potential PET-MAD proposed. Each functional has its own relaxations. Against measurements, the static permittivity of stress-free cells in r²SCAN+rVV10 had errors of −31 to +145% (8 values) in HfO2 and its alloys and −11 to +27% (6 values) in ZrO2 and its alloys."], "members": [{"member": "Hf0.5Zr0.5O2", "note": "In r²SCAN the tetragonal cell has distorted with the cell's own period, and only 79% of the Hf and Zr that could have eight bonds keep them. That can halve its permittivity. The other methods are in a less distorted form.", "r²SCAN+rVV10": 42.9, "r²SCAN": 50.3, "PBEsol": 45.9, "LDA": 40.6, "HSE06": 45.0}, {"member": "HfO2", "note": "In r²SCAN+rVV10, r²SCAN, PBEsol and HSE06 the tetragonal cell has distorted with the cell's own period, and only 32 to 67% of the Hf and Zr that could have eight bonds keep them. That can halve its permittivity. The other methods are in a less distorted form. The tetragonal phase's ions don't respond linearly to fields of ±1 MV/cm in r²SCAN+rVV10, so its linear values may hold only for much smaller ones.", "r²SCAN+rVV10": 38.1, "r²SCAN": 33.4, "PBEsol": 38.1, "LDA": 38.2, "HSE06": 27.0}, {"member": "ZrO2", "r²SCAN+rVV10": 39.2, "r²SCAN": 43.8, "PBEsol": 42.1, "LDA": 35.3, "HSE06": 42.2}], "agreement": {"margin": 0.4, "all methods": {"on_each_member's_sign": {"agree": 3, "disagree": 0}, "on_each_pair's_order": {"agree": 2, "disagree": 1}}, "r²SCAN against r²SCAN+rVV10": {"on_each_member's_sign": {"agree": 3, "disagree": 0}, "on_each_pair's_order": {"agree": 3, "disagree": 0}, "mean_difference": 2.43, "mean_absolute_difference_as_percent_of_the_mean_size": 13.9, "mean_absolute_difference_in_changes_between_members_as_percent_of_their_mean_size": 252.1}, "PBEsol against r²SCAN+rVV10": {"on_each_member's_sign": {"agree": 3, "disagree": 0}, "on_each_pair's_order": {"agree": 3, "disagree": 0}, "mean_difference": 1.97, "mean_absolute_difference_as_percent_of_the_mean_size": 4.9, "mean_absolute_difference_in_changes_between_members_as_percent_of_their_mean_size": 62.5}, "LDA against r²SCAN+rVV10": {"on_each_member's_sign": {"agree": 3, "disagree": 0}, "on_each_pair's_order": {"agree": 2, "disagree": 1}, "mean_difference": -2.03, "mean_absolute_difference_as_percent_of_the_mean_size": 5.2, "mean_absolute_difference_in_changes_between_members_as_percent_of_their_mean_size": 83.3}, "HSE06 against r²SCAN+rVV10": {"on_each_member's_sign": {"agree": 3, "disagree": 0}, "on_each_pair's_order": {"agree": 3, "disagree": 0}, "mean_difference": -2.0, "mean_absolute_difference_as_percent_of_the_mean_size": 13.5, "mean_absolute_difference_in_changes_between_members_as_percent_of_their_mean_size": 293.8}}}, {"quantity": "the monoclinic phase's mean static permittivity", "methods_and_checks": ["DFT, for one domain at 0 K, from structures that the learned potential PET-MAD proposed. Each functional has its own relaxations. Against measurements, the static permittivity of stress-free cells in r²SCAN+rVV10 had errors of −31 to +145% (8 values) in HfO2 and its alloys and −11 to +27% (6 values) in ZrO2 and its alloys."], "members": [{"member": "Hf0.5Zr0.5O2", "r²SCAN+rVV10": 18.6, "r²SCAN": 19.1, "PBEsol": 19.6, "LDA": 18.5, "HSE06": 18.3}, {"member": "HfO2", "r²SCAN+rVV10": 17.9, "r²SCAN": 18.3, "PBEsol": 18.9, "LDA": 18.0, "HSE06": 17.6}, {"member": "ZrO2", "r²SCAN+rVV10": 20.2, "r²SCAN": 20.6, "PBEsol": 21.1, "LDA": 19.9, "HSE06": 19.8}], "agreement": {"margin": 0.2, "all methods": {"on_each_member's_sign": {"agree": 3, "disagree": 0}, "on_each_pair's_order": {"agree": 3, "disagree": 0}}, "r²SCAN against r²SCAN+rVV10": {"on_each_member's_sign": {"agree": 3, "disagree": 0}, "on_each_pair's_order": {"agree": 3, "disagree": 0}, "mean_difference": 0.433, "mean_absolute_difference_as_percent_of_the_mean_size": 2.3, "mean_absolute_difference_in_changes_between_members_as_percent_of_their_mean_size": 4.3}, "PBEsol against r²SCAN+rVV10": {"on_each_member's_sign": {"agree": 3, "disagree": 0}, "on_each_pair's_order": {"agree": 3, "disagree": 0}, "mean_difference": 0.967, "mean_absolute_difference_as_percent_of_the_mean_size": 5.1, "mean_absolute_difference_in_changes_between_members_as_percent_of_their_mean_size": 4.3}, "LDA against r²SCAN+rVV10": {"on_each_member's_sign": {"agree": 3, "disagree": 0}, "on_each_pair's_order": {"agree": 3, "disagree": 0}, "mean_difference": -0.1, "mean_absolute_difference_as_percent_of_the_mean_size": 0.9, "mean_absolute_difference_in_changes_between_members_as_percent_of_their_mean_size": 17.4}, "HSE06 against r²SCAN+rVV10": {"on_each_member's_sign": {"agree": 3, "disagree": 0}, "on_each_pair's_order": {"agree": 3, "disagree": 0}, "mean_difference": -0.333, "mean_absolute_difference_as_percent_of_the_mean_size": 1.8, "mean_absolute_difference_in_changes_between_members_as_percent_of_their_mean_size": 4.3}}}]}